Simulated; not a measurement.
{"formula": "BiNi2BP2O10", "space_group": "P2_1/m", "property": "refractive index and optical absorption", "method": {"name": "r²SCAN+U by independent particles, moved to HSE06's gap, without excitons, local fields, phonons or spin–orbit coupling", "program": "dft", "known_error": "We have no test on magnets, and in our tests on 54 other crystals with direct gaps over 1.2 eV, it missed the refractive index measured below the gap by 3% on average."}, "notes": ["In a magnet one shift for all transitions is crude, and those within an ion's own shell, which colour many such crystals, are missing. If p, d or f levels of Bi form a band edge, spin–orbit coupling mixes them, which can brighten a weak or forbidden transition, though not one that parity forbids, and can shrink the spread between polarisations.", "Spin–orbit coupling, which is left out, narrows the band gap by an estimated 0.09 eV, and may move the onsets by as much.", "The onsets share the error of HSE06's gap. In our tests on 44 magnetic insulators of 3d metals, HSE06 missed the measured gap, mostly an edge of absorption, by 0.7 eV on average, and was usually too wide.", "Coordinates of k are in the reciprocal axes of the conventional cell.", "The remaining notes are on the crystal's structure and ground state.", "In our tests on oxides of divalent Mn or Ni, the gap in r²SCAN with a U was mostly too narrow, by up to 1.8 eV.", "r²SCAN+U can choose the wrong magnetic order, or give one to a crystal that really has none."], "values": {"refractive_index_at_long_wavelengths": 1.84, "electronic_permittivity": 3.38, "refractive_index_at_589_nm": 1.86, "refractive_index_at_589_nm_by_polarisation": {"at 16° from c": 1.85, "along b": 1.86, "at 34° from a": 1.87}, "birefringence_at_long_wavelengths": 0.02, "birefringence_at_589_nm": 0.023, "abbe_number": 50, "onset_of_direct_absorption_at_1_per_μm_eV": 5.57, "onset_above_band_gap_eV": 0.21, "onset_of_direct_absorption_at_10_per_μm_eV": 6.02, "direct_absorption_at_589_nm_per_μm": 0, "efficiency_of_an_ideal_solar_cell_0.5_μm_thick_by_direct_absorption_percent": 0.0}, "structure": {"cell": {"a": 5.053, "b": 11.26, "c": 6.334, "beta": 107.09}, "sites": [["Bi", "2e", 0.2487, 0.25, 0.0565], ["Ni", "4f", 0.151, 0.6059, 0.6648], ["B", "2e", 0.4377, 0.25, 0.512], ["P", "4f", 0.2937, 0.5645, 0.2144], ["O", "2e", 0.1513, 0.25, 0.3639], ["O", "2e", 0.6258, 0.25, 0.3743], ["O", "4f", 0.0834, 0.5492, 0.3452], ["O", "4f", 0.1463, 0.6253, 0.9921], ["O", "4f", 0.4302, 0.0518, 0.1813], ["O", "4f", 0.4658, 0.1446, 0.6543]], "relaxed_in": "r²SCAN+U (U = 2.4 eV on Ni)", "starting_structure": "a measured one from the Crystallography Open Database"}, "ground_state": {"method": "r²SCAN+U", "program": "dft", "energy_above_hull_meV_per_atom": 0, "magnetic_order": "antiferromagnetic"}, "notes_on_the_results": {"notes": ["Every transition is moved up by 1.27 eV, which makes the least direct gap 5.43 eV, as in HSE06. The band gap in HSE06 is 5.36 eV, and without phonons nothing is absorbed between the two.", "The transition across r²SCAN+U's least direct gap, at a point near k = (0.13, 0, −0.44), is forbidden or nearly so: its Kane energy 2|p|²/m is under 0.01 eV. The first transition at that point whose mean Kane energy is 1 eV or more lies 1.97 eV higher.", "Some polarisation reaches 1 per μm at 5.45 eV, and at 5.59 eV all of them do, a spread of 0.13 eV.", "Up to 12 eV, the mean ε₂, smoothed, has peaks of 0.69 at 6.1 eV and 3.7 at 8.3 eV."]}, "run_times": {"this_property": ["HSE06 single point with band energies (32 atoms, 18 k-points, bands at 4 k-points, spin-polarised): 7.7 min on 16 vCPUs (Intel Xeon).", "r²SCAN+U single point with independent-particle optics, 2 runs (32 atoms, 126 k-points, spin-polarised): 5.5 min (1 k-point for the optics, 70 empty bands) and 24 min (102 empty bands) on 16 vCPUs (Intel Xeon).", "Together these used 9.8 vCPU-hours."]}}